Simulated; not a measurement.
{"formula": "Tl2HgCl2", "space_group": "Cmcm", "property": "effective masses", "method": {"name": "r²SCAN+rVV10 without spin–orbit coupling or phonons, as the bare bands' conductivity masses, averaged over each edge's carriers at 300 K", "program": "The DFT code and BoltzTraP2 26.3.1", "known_error": "Without spin–orbit coupling, masses in compounds of Tl, Pb, Bi, Po or At can be far off, and in our tests on two lead chalcogenides were about four times the measured ones or more."}, "notes": ["A carrier's mass is the harmonic mean over directions.", "The distance to the next band is the least at one k-point, among the states within 0.1 eV of the edge.", "Spin–orbit coupling on its heavy atoms can change the masses markedly.", "Coordinates of k are in the reciprocal axes of the conventional cell.", "The remaining notes are on the crystal's structure and ground state.", "Without spin–orbit coupling, the gap in r²SCAN+rVV10 of a halide of Tl or Pb is typically about 10% too narrow.", "With spin–orbit coupling a gap in r²SCAN+rVV10 is usually too narrow, so it needn't be nearer the real one than the gap without."], "caution": "The crystal's structure or ground state is in some doubt; see the notes after the results.", "values": {"electron_mass_mₑ": 0.29, "electron_masses_by_direction_mₑ": {"along c": 0.13, "along b": 0.71, "along a": 0.78}, "electron_density_of_states_mass_mₑ": 0.4, "effective_density_of_conduction_states_at_300_K_per_cm3": 6.3e+18, "conduction_bottom_at": "Γ", "distance_to_the_next_conduction_band_eV": 0.22, "hole_mass_mₑ": 0.39, "hole_masses_by_direction_mₑ": {"along c": 0.28, "along b": 0.32, "along a": 1.1}, "hole_density_of_states_mass_mₑ": 0.44, "effective_density_of_valence_states_at_300_K_per_cm3": 7.3e+18, "valence_top_at": "zone-boundary point k = (0, 1, 0)", "distance_to_the_next_valence_band_eV": 1.8}, "structure": {"cell": {"a": 5.209, "b": 19.973, "c": 5.458}, "sites": [["Tl", "4c", 0, 0.0752, 0.25], ["Tl", "4c", 0, 0.2693, 0.25], ["Hg", "4c", 0, 0.4601, 0.25], ["Cl", "4c", 0, 0.6562, 0.25], ["Cl", "4c", 0, 0.852, 0.25]], "relaxed_in": "r²SCAN+rVV10", "starting_structure": "a calculated one from the Alexandria database"}, "ground_state": {"method": "r²SCAN+rVV10", "program": "dft", "energy_above_hull_meV_per_atom": 62, "magnetic_order": "none"}, "notes_on_the_results": {"notes": ["The remaining notes are on the crystal's structure and ground state.", "The crystal's relaxation began in space group P2_1/m with 10 atoms in the primitive cell, and ended within 0.03 Å of the higher symmetry of space group Cmcm.", "The crystal's strongest bonds, judged by their lengths, formed layers before its relaxation, and now form a three-dimensional network."]}, "run_times": {"this_property": ["r²SCAN+rVV10 single point with band energies, 6 runs (10 atoms, 36 k-points): from 5 s (bands at 256 k-points) to 17 s (bands at 320 k-points) on 16 vCPUs, summing to 70 s.", "BoltzTraP2, band interpolation and Boltzmann transport (10 atoms, 4 bands, 583 irreducible k-points): 28 s on 4 vCPUs (AMD EPYC).", "Together these used 21 vCPU-minutes."]}}